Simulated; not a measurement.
{"formula": "V3O2F6", "space_group": "P-1", "property": "electric field gradients and quadrupole couplings", "method": {"name": "r²SCAN+U (U = 1 eV on V)", "program": "dft", "known_error": "In our tests on 74 crystals, none a known magnet or with a U, 83 quadrupole couplings lay typically 10% from the measured ones, but small ones can be far off, and in four salts with nearly degenerate d orbitals Fe's Mössbauer splittings were mostly 1.6 to 3 times too large."}, "notes": ["The gradients are for atoms at rest. Vzz is the tensor's principal value of largest size. A coupling is the size of eQVzz/h, for the isotope's tabulated quadrupole moment Q (Stone, IAEA, INDC(NDS)-0833, 2021). A site's number counts its element's sites in the structure's order.", "The gradients are those of the magnetic state, whose order, uneven filling of the orbitals or slight distortion can give a site a gradient or an asymmetry that the structure's symmetry forbids. Where it makes a site's atoms differ, the largest is given. An NQR line leaves out the hyperfine field of that order, which would split it.", "The remaining notes are on the crystal's structure and ground state.", "In our tests on five chlorides and bromides, the gap in r²SCAN with a U was up to 1.5 eV too narrow. We have tested no fluoride, whose gap may be several eV too narrow.", "r²SCAN+U can choose the wrong magnetic order, or give one to a crystal that really has none."], "caution": "Some of these results are doubtful; see the notes after them.", "structure": {"cell": {"a": 4.663, "b": 5.412, "c": 10.187, "alpha": 83.27, "beta": 89.55, "gamma": 90.01}, "sites": [["V", "1a", 0, 0, 0], ["V", "1f", 0.5, 0, 0.5], ["V", "2i", 0.0152, 0.762, 0.743], ["V", "2i", 0.4748, 0.7724, 0.247], ["O", "2i", 0.1988, 0.96, 0.1773], ["O", "2i", 0.3162, 0.979, 0.6761], ["F", "2i", 0.1616, 0.7223, 0.9237], ["F", "2i", 0.1836, 0.2006, 0.4239], ["F", "2i", 0.2274, 0.4676, 0.6974], ["F", "2i", 0.2902, 0.4695, 0.194], ["F", "2i", 0.312, 0.1951, 0.9217], ["F", "2i", 0.323, 0.7146, 0.421]], "relaxed_in": "r²SCAN+U (U = 1 eV on V)", "starting_structure": "a calculated one from the Materials Project"}, "values": {"sites": {"V1": {"Vzz_1e21_V_per_m2": -10.1, "asymmetry": 0.17, "Vzz_axis": "towards a neighbouring O", "isotope": "51V", "quadrupole_coupling_size_MHz": 12.8, "highest_NQR_line_MHz": 2.72}, "V2": {"Vzz_1e21_V_per_m2": -7.97, "asymmetry": 0.43, "Vzz_axis": "at 84° to its shortest bond (to F)", "isotope": "51V", "quadrupole_coupling_size_MHz": 10.0, "highest_NQR_line_MHz": 2.11}, "V3": {"Vzz_1e21_V_per_m2": -7.52, "asymmetry": 0.6, "Vzz_axis": "at 88° to its shortest bond (to O)", "isotope": "51V", "quadrupole_coupling_size_MHz": 9.45, "highest_NQR_line_MHz": 1.95}, "V4": {"Vzz_1e21_V_per_m2": -3.84, "asymmetry": 0.67, "Vzz_axis": "at 88° to its shortest bond (to O)", "isotope": "51V", "quadrupole_coupling_size_MHz": 4.83, "highest_NQR_line_MHz": 0.985}, "O1": {"Vzz_1e21_V_per_m2": -1.37, "asymmetry": 0.56, "isotope": "17O", "quadrupole_coupling_size_MHz": 0.849, "highest_NQR_line_MHz": 0.242}, "O2": {"Vzz_1e21_V_per_m2": 2.14, "asymmetry": 0.96, "isotope": "17O", "quadrupole_coupling_size_MHz": 1.32, "highest_NQR_line_MHz": 0.352}, "F1": {"Vzz_1e21_V_per_m2": 5.69, "asymmetry": 0.59}, "F2": {"Vzz_1e21_V_per_m2": 9.23, "asymmetry": 0.31}, "F3": {"Vzz_1e21_V_per_m2": 9.73, "asymmetry": 0.15}, "F4": {"Vzz_1e21_V_per_m2": 9.55, "asymmetry": 0.13}, "F5": {"Vzz_1e21_V_per_m2": 9.63, "asymmetry": 0.2}, "F6": {"Vzz_1e21_V_per_m2": 6.49, "asymmetry": 0.79}}}, "ground_state": {"method": "r²SCAN+U", "program": "dft", "energy_above_hull_meV_per_atom": 25, "magnetic_order": "ferromagnetic"}, "notes_on_the_results": {"notes": ["By Löwdin's projections, V1's d orbitals hold 3.10 electrons, and dxy + dx²−y² − (dxz + dyz)/2 − dz² is −0.70, with z along the axis of Vzz; V2's d orbitals hold 3.14 electrons, and dxy + dx²−y² − (dxz + dyz)/2 − dz² is −0.54, with z along the axis of Vzz; V3's d orbitals hold 3.11 electrons, and dxy + dx²−y² − (dxz + dyz)/2 − dz² is −0.62, with z along the axis of Vzz. These counts move charge from anions to cations, so they compare only between sites with like neighbours, and to about 0.03 electron. A positive imbalance makes Vzz more positive, but uneven p orbitals, which aren't counted, often outweigh it.", "Where the asymmetry is near 1, Vzz's sign and axis say little.", "The remaining notes are on the crystal's structure and ground state.", "The electrons with a U may settle in several states, and this is the lowest that a search found in this cell."]}, "run_times": {"this_property": ["r²SCAN+U single point with electric field gradients (22 atoms, 192 k-points, spin-polarised): 80 s on 16 vCPUs (AMD EPYC).", "r²SCAN+U single point (22 atoms, 192 k-points, spin-polarised): 1.7 min on 16 vCPUs (AMD EPYC).", "Together these used 48 vCPU-minutes."]}}